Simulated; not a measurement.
{"formula": "RhSb3", "space_group": "Im-3", "property": "an insulator's quasiparticle gap, as photoemission measures it", "method": {"name": "G₀W₀, starting from the crystal as relaxed in HSE06", "program": "dft", "settings": {"start": "HSE06"}, "as_run": ["G₀W₀ from HSE06, by the DFT code, on the structure that HSE06 relaxed in the DFT code, with the screening's full dependence on frequency and without spin–orbit coupling or phonons."], "by_quantity": ["band gap, least direct gap: G₀W₀ from HSE06"], "in_general": "One step of many-body perturbation theory corrects a starting functional's band edges for screened exchange and correlation. Excitons, phonons and spin–orbit coupling, which usually lower absorption edges, are left out. Started from r²SCAN it averaged 0.1 eV above 24 simple solids' measured gaps, and started from HSE06 0.3, scattering by 0.2. Those tests extrapolated the basis, where this calculation takes the DFT code's correction for it, and their errors needn't hold where compact d or f levels form a band edge. The DFT code calculates the quasiparticle levels. Our own scripts extrapolate them in k-points, apply the DFT code's correction for the incomplete basis, interpolate the corrections onto the crystal's denser bands, and for heavy atoms may estimate spin–orbit coupling from its effect in r²SCAN."}, "notes": ["G₀W₀ from HSE06, by the DFT code, on the structure that HSE06 relaxed in the DFT code, with the screening's full dependence on frequency and without spin–orbit coupling or phonons."], "caution": "Some of these results are doubtful; see the notes after them.", "values": {"band_gap_by_G₀W₀_from_HSE06_in_eV": 0.13, "least_direct_gap_by_G₀W₀_from_HSE06_in_eV": 0.13, "excess_of_the_least_direct_gap_over_the_band_gap_by_G₀W₀_from_HSE06_in_eV": 0}, "structure": {"cell": {"a": 9.25}, "sites": [["Rh", "8c", 0.25, 0.25, 0.25], ["Sb", "24g", 0, 0.1543, 0.3401]], "relaxed_in": "HSE06", "starting_structure": "a measured one from the Crystallography Open Database"}, "notes_on_the_results": {"notes": ["Band gap by G₀W₀: 0.13 eV, direct, at Γ.", "In HSE06, G₀W₀'s two edge states lie 0.19 eV apart. With bare exact exchange in place of HSE06's exchange and correlation they would lie 3.7 eV apart, so screening takes back 3.6 eV. The quasiparticles' weights Z are 0.76 at the top and 0.74 at the bottom.", "Convergence: 32 k-points, with the screening and the empty bands cut off at 100 eV, give an unconverged 0.54 eV between the final edge states. Extrapolating the mesh, from 16 and 32 points, changes that by +0.01 eV. The DFT code's own correction for the incomplete basis, taken from two further runs on that finer mesh, one without it and one with it and with the program's own choice of bands and screening cutoff, changes those states' separation by −0.42 eV. The numerical error is about ±0.25 eV, mostly from the basis. That error's share from the basis isn't measured for this crystal, but is taken as 40% of the correction, and at least 0.25 eV.", "So narrow a gap in HSE06 screens too strongly, and one step of GW from it is unreliable. The compact d levels of Rh converge very slowly with the basis in GW, so where they form a band edge, the gap rests on the DFT code's correction for that basis, and may be off by a few tenths of an eV. But its accuracy isn't established for Rh, where the error may be larger. Spin–orbit coupling on Sb can narrow the gap by tenths of an eV or more where its p or d states form a band edge, above all a degenerate one."], "on_the_method": {"caveats": ["So narrow a gap in HSE06 screens too strongly, and one step of GW from it is unreliable. The compact d levels of Rh converge very slowly with the basis in GW, so where they form a band edge, the gap rests on the DFT code's correction for that basis, and may be off by a few tenths of an eV. But its accuracy isn't established for Rh, where the error may be larger.", "The numerical error is about ±0.25 eV, mostly from the basis. That error's share from the basis isn't measured for this crystal, but is taken as 40% of the correction, and at least 0.25 eV."], "uncertainty_of_the_calculation": {"band gap": "0.25 eV"}}}, "run_times": {"this_calculation": ["G₀W₀@HSE06 quasiparticle energies with their ground state (16 atoms, 16 k-points, 1,023 bands, 100 eV screening cutoff): 13 min on 16 vCPUs (Intel Xeon).", "G₀W₀@HSE06 quasiparticle energies with their ground state (16 atoms, 32 k-points, 1,023 bands, 100 eV screening cutoff): 12 min on 60 vCPUs (Intel Xeon).", "G₀W₀@HSE06 quasiparticle energies without the basis correction, with their ground state (16 atoms, 32 k-points, 1,023 bands, 100 eV screening cutoff): 91 s on 16 vCPUs (Intel Xeon).", "G₀W₀@HSE06 quasiparticle energies with the basis correction, with their ground state (16 atoms, 32 k-points, 647 bands, 100 eV screening cutoff): 79 s on 16 vCPUs (Intel Xeon).", "r²SCAN single point with band energies (16 atoms, 5×5×5 k-mesh, bands at 3 k-points): 12 s on 4 vCPUs (Intel Xeon).", "Together these used 17 vCPU-hours."]}}